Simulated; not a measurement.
{"formula": "ScMn2SiC", "space_group": "Cmcm", "property": "magnetic moments under pressure", "method": {"name": "r²SCAN, from cells of slightly less and more volume with the shape and atoms relaxed, at 0 K", "program": "dft", "known_error": "In our tests of r²SCAN on three strongly magnetic metals, the net moment's fall with pressure was within 12% of the measured one in two of them, but three times too small in YFe₂, and in 29 crystals whose d ln m/d ln V was 1 or more, another meta-GGA found no magnetic order in half, and typically differed by a factor of two in the rest."}, "notes": ["r²SCAN can give V, Cr or Mn moments that are too large, or that the real metal lacks, and may then make it far too soft. In one test, on ten metals in which a third or more of the atoms were of those elements and had at least 1 μB, three bulk moduli were 24 to 43% below the measured ones, and the rest within 18%.", "The remaining notes are on the crystal's structure and ground state.", "r²SCAN can give a metal moments that are too large, or that the real one lacks, and can choose the wrong order."], "structure": {"cell": {"a": 3.521, "b": 10.497, "c": 6.903}, "sites": [["Sc", "4c", 0, 0.4629, 0.25], ["Mn", "8f", 0, 0.1668, 0.0588], ["Si", "4c", 0, 0.7403, 0.25], ["C", "4a", 0, 0, 0]], "relaxed_in": "r²SCAN", "starting_structure": "a calculated one, made by putting other elements into a structure from the Materials Project or the Crystallography Open Database and relaxing it with the learned potential PET-OMat"}, "values": {"log_moment_slope_with_log_volume": 1.99, "hydrostatic_bulk_modulus_GPa": 155}, "ground_state": {"method": "r²SCAN", "program": "dft", "energy_above_hull_meV_per_atom": 28, "magnetic_order": "ferromagnetic"}, "notes_on_the_results": {"notes": ["With 2% less and more volume (steps of 0.02 in ln V), and the shape and atoms relaxed, in the same magnetic order, the pressure changes by +3.24 and −2.94 GPa, which is a bulk modulus of 155 GPa. Each 1% of volume changes a by 0.41%, b by 0.31% and c by 0.28%.", "The integral of the spin density's size, which is 0.87 μB per atom, changes by −3.92% when squeezed and by +4.04% when stretched, so d ln m/d ln V is 1.99. The net moment changes by −0.105 and +0.108 μB per formula unit."]}, "run_times": {"this_property": ["r²SCAN relaxation in a fixed cell, 8 runs (10 atoms, 750 k-points, spin-polarised): from 18 s (2 steps) to 34 s (5 steps) on 16 vCPUs (AMD EPYC), summing to 3.4 min."]}}